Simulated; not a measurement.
{"series": "direct exchange between the top two layers, as the dopant changes (crystal: Si; face: (001)-2×1; cover: Cl; strain: strained by +3.0% in its plane)", "what_changes": "the dopant", "about": "These values are gathered from the members' own records, and the series may have further members that aren't given here. A pair of members is compared in the methods that have both. The methods disagree on it if two put it in opposite orders, each by more than any stated margin, and it's otherwise too close to tell if one is within that margin. Signs are counted likewise. A percentage is null where the mean size is within the margin. Agreement between methods doesn't show that they're right.", "quantities": [{"quantity": "the barrier from the lowest earlier minimum on the surface to the saddle, in eV", "methods_and_checks": ["Plane-wave PAW DFT on slabs in the DFT code, with no zero-point terms. A learned potential proposed the structures, r²SCAN+rVV10 converged them, and any other method is a single point on those. This sort of step hasn't been checked against measurements. Where 17 of our saddles' energies from the gas were set against experiments, mostly for small molecules on silicon and metals, r²SCAN+rVV10 was off by 0.38 eV on average (70% of their mean size), and too low in 16. On the same structures the error was 0.30 eV (55%) in rev-vdW-DF2, 0.28 eV (51%) in RPBE. RPBE has no dispersion term, so can put a state that dispersion binds, as it does a large adsorbed molecule, far too high. The methods' agreement is therefore also counted without it."], "members": [{"member": "C", "r²SCAN+rVV10": 2.41, "HSE06-D3(BJ)": 2.5, "rev-vdW-DF2": 2.4, "RPBE": 2.57}, {"member": "Ge", "r²SCAN+rVV10": 3.58, "HSE06-D3(BJ)": 3.68, "rev-vdW-DF2": 3.21, "RPBE": 3.26}, {"member": "Sn", "r²SCAN+rVV10": 3.35, "HSE06-D3(BJ)": 3.49, "rev-vdW-DF2": 3.02, "RPBE": 3.07}], "agreement": {"margin": 0.03, "all methods but RPBE": {"on_each_member's_sign": {"agree": 3, "disagree": 0}, "on_each_pair's_order": {"agree": 3, "disagree": 0}}, "all methods": {"on_each_member's_sign": {"agree": 3, "disagree": 0}, "on_each_pair's_order": {"agree": 3, "disagree": 0}}, "HSE06-D3(BJ) against r²SCAN+rVV10": {"on_each_member's_sign": {"agree": 3, "disagree": 0}, "on_each_pair's_order": {"agree": 3, "disagree": 0}, "mean_difference": 0.11, "mean_absolute_difference_as_percent_of_the_mean_size": 3.5, "mean_absolute_difference_in_changes_between_members_as_percent_of_their_mean_size": 4.3}, "rev-vdW-DF2 against r²SCAN+rVV10": {"on_each_member's_sign": {"agree": 3, "disagree": 0}, "on_each_pair's_order": {"agree": 3, "disagree": 0}, "mean_difference": -0.237, "mean_absolute_difference_as_percent_of_the_mean_size": 7.6, "mean_absolute_difference_in_changes_between_members_as_percent_of_their_mean_size": 30.8}, "RPBE against r²SCAN+rVV10": {"on_each_member's_sign": {"agree": 3, "disagree": 0}, "on_each_pair's_order": {"agree": 3, "disagree": 0}, "mean_difference": -0.147, "mean_absolute_difference_as_percent_of_the_mean_size": 8.1, "mean_absolute_difference_in_changes_between_members_as_percent_of_their_mean_size": 41.0}}}, {"quantity": "the largest rise on the whole way from the reactants to the products, any desorption included, in eV", "methods_and_checks": ["Plane-wave PAW DFT on slabs in the DFT code, with no zero-point terms. A learned potential proposed the structures, r²SCAN+rVV10 converged them, and any other method is a single point on those. This sort of step hasn't been checked against measurements. Where 17 of our saddles' energies from the gas were set against experiments, mostly for small molecules on silicon and metals, r²SCAN+rVV10 was off by 0.38 eV on average (70% of their mean size), and too low in 16. On the same structures the error was 0.30 eV (55%) in rev-vdW-DF2, 0.28 eV (51%) in RPBE. RPBE has no dispersion term, so can put a state that dispersion binds, as it does a large adsorbed molecule, far too high. The methods' agreement is therefore also counted without it."], "members": [{"member": "C", "r²SCAN+rVV10": 2.41, "HSE06-D3(BJ)": 2.5, "rev-vdW-DF2": 2.4, "RPBE": 2.57}, {"member": "Ge", "r²SCAN+rVV10": 3.58, "HSE06-D3(BJ)": 3.68, "rev-vdW-DF2": 3.21, "RPBE": 3.26}, {"member": "Sn", "r²SCAN+rVV10": 3.35, "HSE06-D3(BJ)": 3.49, "rev-vdW-DF2": 3.02, "RPBE": 3.07}], "agreement": {"margin": 0.03, "all methods but RPBE": {"on_each_member's_sign": {"agree": 3, "disagree": 0}, "on_each_pair's_order": {"agree": 3, "disagree": 0}}, "all methods": {"on_each_member's_sign": {"agree": 3, "disagree": 0}, "on_each_pair's_order": {"agree": 3, "disagree": 0}}, "HSE06-D3(BJ) against r²SCAN+rVV10": {"on_each_member's_sign": {"agree": 3, "disagree": 0}, "on_each_pair's_order": {"agree": 3, "disagree": 0}, "mean_difference": 0.11, "mean_absolute_difference_as_percent_of_the_mean_size": 3.5, "mean_absolute_difference_in_changes_between_members_as_percent_of_their_mean_size": 4.3}, "rev-vdW-DF2 against r²SCAN+rVV10": {"on_each_member's_sign": {"agree": 3, "disagree": 0}, "on_each_pair's_order": {"agree": 3, "disagree": 0}, "mean_difference": -0.237, "mean_absolute_difference_as_percent_of_the_mean_size": 7.6, "mean_absolute_difference_in_changes_between_members_as_percent_of_their_mean_size": 30.8}, "RPBE against r²SCAN+rVV10": {"on_each_member's_sign": {"agree": 3, "disagree": 0}, "on_each_pair's_order": {"agree": 3, "disagree": 0}, "mean_difference": -0.147, "mean_absolute_difference_as_percent_of_the_mean_size": 8.1, "mean_absolute_difference_in_changes_between_members_as_percent_of_their_mean_size": 41.0}}}, {"quantity": "the reaction energy, in eV", "methods_and_checks": ["Plane-wave PAW DFT on slabs in the DFT code, with no zero-point terms. A learned potential proposed the structures, r²SCAN+rVV10 converged them, and any other method is a single point on those. This sort of step hasn't been checked against measurements. Where 17 of our saddles' energies from the gas were set against experiments, mostly for small molecules on silicon and metals, r²SCAN+rVV10 was off by 0.38 eV on average (70% of their mean size), and too low in 16. On the same structures the error was 0.30 eV (55%) in rev-vdW-DF2, 0.28 eV (51%) in RPBE. RPBE has no dispersion term, so can put a state that dispersion binds, as it does a large adsorbed molecule, far too high. The methods' agreement is therefore also counted without it."], "members": [{"member": "C", "r²SCAN+rVV10": 1.18, "HSE06-D3(BJ)": 1.15, "rev-vdW-DF2": 1.09, "RPBE": 1.07}, {"member": "Ge", "r²SCAN+rVV10": 0.35, "HSE06-D3(BJ)": 0.34, "rev-vdW-DF2": 0.32, "RPBE": 0.29}, {"member": "Sn", "r²SCAN+rVV10": 0.1, "HSE06-D3(BJ)": 0.13, "rev-vdW-DF2": 0.09, "RPBE": 0.02}], "agreement": {"margin": 0.03, "all methods but RPBE": {"on_each_member's_sign": {"agree": 3, "disagree": 0}, "on_each_pair's_order": {"agree": 3, "disagree": 0}}, "all methods": {"on_each_member's_sign": {"agree": 2, "disagree": 0, "too_close_to_tell": 1}, "on_each_pair's_order": {"agree": 3, "disagree": 0}}, "HSE06-D3(BJ) against r²SCAN+rVV10": {"on_each_member's_sign": {"agree": 3, "disagree": 0}, "on_each_pair's_order": {"agree": 3, "disagree": 0}, "mean_difference": -0.00333, "mean_absolute_difference_as_percent_of_the_mean_size": 4.3, "mean_absolute_difference_in_changes_between_members_as_percent_of_their_mean_size": 5.6}, "rev-vdW-DF2 against r²SCAN+rVV10": {"on_each_member's_sign": {"agree": 3, "disagree": 0}, "on_each_pair's_order": {"agree": 3, "disagree": 0}, "mean_difference": -0.0433, "mean_absolute_difference_as_percent_of_the_mean_size": 8.0, "mean_absolute_difference_in_changes_between_members_as_percent_of_their_mean_size": 7.4}, "RPBE against r²SCAN+rVV10": {"on_each_member's_sign": {"agree": 2, "disagree": 0, "too_close_to_tell": 1}, "on_each_pair's_order": {"agree": 3, "disagree": 0}, "mean_difference": -0.0833, "mean_absolute_difference_as_percent_of_the_mean_size": 15.3, "mean_absolute_difference_in_changes_between_members_as_percent_of_their_mean_size": 4.6}}}]}